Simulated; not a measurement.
{"series": "Guests making the same hops into vacancies of amorphous Ta₅₀C₂₅N₂₅, in which only the guest changes", "guest": "Sb", "host": "amorphous Ta₅₀C₂₅N₂₅", "what": "One Sb atom on a site of Ta, hopping into a vacancy of that site's element beside it. A real glass needn't diffuse by vacancies, which can close up, above all when it's warm.", "method": "Plane-wave PAW DFT in our DFT code, in neutral cells at the host's own lattice, with a Gaussian smearing of 0.1 eV and no vibrational terms. r²SCAN relaxed the atoms to about 0.025 eV/Å, and ran climbing-image elastic bands to 0.06, at the one k-point (¼, ¼, ¼) and without the program's default test that a top has only one unstable direction. Its energies are single points with a search for lower electronic states, on a shifted 2×2×2 mesh, with a smooth cutoff centred on 510 eV, and are extrapolated to no smearing. PBEsol and RPBE have the same structures, scaled to the host's volume in that functional, with no relaxation or search of their own, so a very low barrier can come out negative. They start from r²SCAN's state, or for a foreign guest from V to Ni afresh, with a moment on it.", "search": "The learned potential PET-MAD-S 1.6 tried 24 random vacancies, each with up to three of its nearest like atoms. 22 stayed open at both ends of a hop with a barrier, and each took its easiest such hop. r²SCAN ran 12 of them for the host's own atom, and these are among those that it confirmed. So they aren't a fair sample of all its sites, and probably favour that atom over a guest. A guest starts from that atom's band. The potential also relaxed three bowed paths for it, and r²SCAN ran the lowest that went another way, if that was about as low. Other neighbours' hops, and the vacancy's way back round the guest, weren't tried.", "definitions": "The substitution energy is that of exchanging a host atom for the guest, with both elements as reservoirs. It and the binding count from any lower state to which the host relaxed once its atom was put back (host_settled_by_eV). A vacancy's formation energy is against its own element too. The binding is positive where the guest makes the vacancy cheaper to form. The barrier is the path's top over its start. The activation over the host's own atom is the guest's barrier, less that atom's on the same hop and less the binding. An element's reference is its crystal, relaxed in each functional: rhombohedral Sb; body-centred cubic Ta. A rate is (kT/h) exp(−barrier/kT), with that prefactor assumed, for a guest that is already at the start. It ignores the hop back, and so is no rate of diffusion. Neighbours lie within 0.45 Å of the sum of the two covalent radii. Charges and volumes are Bader's, and are null where the program warned of unstable basins at or beside the guest, and for Be, whose charges proved erratic. Moments are Hirshfeld's, and in a host that is otherwise no magnet a small one on the cell alone may be an artefact. atoms_near lists those within 3.6 Å of the guest, by their x, y and z from it in Å. band is at the one k-point, and gives each image's distance of the guest from its start in Å, and its energy in eV. Of the other bands, an unfinished one was usually stopped as too high, so its top is no saddle, and one to no well ends under 0.05 eV below its top. band's_warnings are the program's own codes. estimated_change_at_a_relaxed_volume_eV comes from the pressures and the bulk modulus, and isn't included in any value.", "lab_check": "This sort of host hasn't been checked. In metallic glasses, changes between guests in the main method's mean activation over the host's own atom missed those in measured activation energies of diffusion by 105% of their size.", "known_errors": "Sites differ, and one guest's barriers in one host scatter by a median 60% of their mean. A missed path leaves a barrier too high. Twice as many bowed paths from another seed moved 48 barriers by a mean of 0.000 eV (0.0% of their mean size). Going from the one k-point to the mesh moved 1309 barriers of voids and vacancies by a mean of 0.05 eV (5% of their mean size), and a 3×3×3 mesh then moved 16 voids' barriers by a mean of 0.02 eV (1% of their mean size). VASP's r²SCAN, on the same structures, differed from 23 barriers by a mean of 0.005 eV (0.5% of their mean size). The test of a top's order left 13 voids' barriers unchanged, 12 of them in metallic glasses. Three more, in trial cells of nitrides, gave no comparison, as the repeat found a lower start. No larger cell was tried.", "the_host": {"cells": "3 periodic cells with no surface, chosen from four or five for a low energy and no strong Bragg peak, though so small a cell can be partly ordered or demixed. Learned potentials quenched them from the melt (NEP89, under 1 GPa, at about 800 K/ps; PET-MAD-S 1.6 at about 400 K/ps), with springs to keep hot anions from pairing. The learned PET-MAD-S 1.6 annealed each briefly and kept whichever of 370 or more local disturbances, swaps of unlike atoms among them, lowered it, and r²SCAN relaxed it to about zero stress. Such a glass can still settle further, and a deposited film can be more porous, less pure or crystalline.", "atoms_in_a_cell": {"C": 28, "N": 28, "Ta": 56}, "in_r²SCAN_without_spin": {"density_g_cm3": 13.26, "one_cell's_rough_bulk_modulus_GPa": 240, "states_at_the_Fermi_level_per_eV_and_atom": 0.29, "mean_Bader_charges_e": {"C": -1.75, "N": -1.7, "Ta": 1.73}}}, "over_the_hops": {"on_Ta_sites": {"substitution_energy_eV": {"count": 4, "mean": {"r²SCAN": 4.07, "PBEsol": 3.96, "RPBE": 3.81}, "r²SCAN's_range": [3.01, 4.99], "r²SCAN's_standard_error": 0.51, "methods'_agreement_beyond_0.05_eV": {"on_each_member's_sign": {"agree": 4, "disagree": 0}, "on_each_pair's_order": {"agree": 6, "disagree": 0}}}, "binding_to_the_vacancy_eV": {"count": 1, "mean": {"r²SCAN": 0.36, "PBEsol": 0.39, "RPBE": 0.43}, "methods'_agreement_beyond_0.05_eV": {"on_each_member's_sign": {"agree": 1, "disagree": 0}}}, "barrier_eV": {"count": 1, "mean": {"r²SCAN": 0.65, "PBEsol": 0.51, "RPBE": 0.61}, "methods'_agreement_beyond_0.05_eV": {"on_each_member's_sign": {"agree": 1, "disagree": 0}}}, "activation_over_the_host's_own_atom_eV": {"count": 1, "mean": {"r²SCAN": -0.81, "PBEsol": -1.0, "RPBE": -0.73}, "methods'_agreement_beyond_0.05_eV": {"on_each_member's_sign": {"agree": 1, "disagree": 0}}}}}, "hops": [{"hop": 1, "cell": 1, "between_sites_of": "Ta", "no_barrier": "From both sites the guest relaxed to within 1 Å of one place, so it makes no hop between them.", "no_binding": "The guest's places with and without the vacancy are 1.3 Å apart, so the difference between two sites might count as binding.", "doubts": ["At the start, the guest lies over 1 Å from its place in the hop of the host's own atom."], "substitution_energy_eV": {"r²SCAN": 3.4, "PBEsol": 3.37, "RPBE": 3.29}, "barrier_of_the_host's_own_atom_eV": {"r²SCAN": 1.54, "PBEsol": 1.58, "RPBE": 1.54}, "vacancy's_formation_energy_with_no_guest_eV": {"r²SCAN": 2.7, "PBEsol": 3.16, "RPBE": 2.43}, "in_r²SCAN": {"with_no_vacancy": {"distance_from_the_site_Å": 0.5, "neighbours": {"C": {"count": 2, "shortest_Å": 2.29, "mean_Å": 2.32}, "Ta": {"count": 8, "shortest_Å": 2.73, "mean_Å": 3.03}}, "charge_e": -0.19, "volume_Å³": 21.4, "moment_μB": 0.0}, "at_the_start": {"neighbours": {"C": {"count": 2, "shortest_Å": 2.31, "mean_Å": 2.32}, "Ta": {"count": 5, "shortest_Å": 2.8, "mean_Å": 3.02}}, "charge_e": 0.2, "volume_Å³": 24.0, "moment_μB": 0.0, "atoms_near": "C -1.55 -1.04 -1.37; C -0.95 2.03 0.66; Ta -0.82 -2.66 -0.26; Ta -0.02 0.91 2.75; Ta 2.41 -1.68 -0.40; N 2.28 -0.29 -1.88; N 1.02 -2.88 0.67; C -0.23 2.02 -2.43; Ta -1.58 0.58 -2.73; Ta 0.05 -2.05 2.48"}}}, {"hop": 2, "cell": 2, "between_sites_of": "Ta", "doubts": ["Some of these results are doubtful; see the notes after them."], "barrier_eV": {"r²SCAN": 0.65, "PBEsol": 0.51, "RPBE": 0.61}, "end_over_start_eV": {"r²SCAN": -0.45, "PBEsol": -0.4, "RPBE": -0.42}, "substitution_energy_eV": {"r²SCAN": 3.01, "PBEsol": 2.97, "RPBE": 2.76}, "binding_to_the_vacancy_eV": {"r²SCAN": 0.36, "PBEsol": 0.39, "RPBE": 0.43}, "activation_over_the_host's_own_atom_eV": {"r²SCAN": -0.81, "PBEsol": -1.0, "RPBE": -0.73}, "barrier_of_the_host's_own_atom_eV": {"r²SCAN": 1.11, "PBEsol": 1.12, "RPBE": 0.91}, "vacancy's_formation_energy_with_no_guest_eV": {"r²SCAN": 2.4, "PBEsol": 2.93, "RPBE": 2.15}, "log10_of_the_hop's_rate_per_s": {"100 °C": {"r²SCAN": 4.0, "PBEsol": 6.0, "RPBE": 4.7, "spread": 2.0}, "400 °C": {"r²SCAN": 8.2, "PBEsol": 9.3, "RPBE": 8.6, "spread": 1.1}}, "in_r²SCAN": {"with_no_vacancy": {"distance_from_the_site_Å": 0.7, "neighbours": {"C": {"count": 1, "shortest_Å": 2.48, "mean_Å": 2.48}, "Ta": {"count": 6, "shortest_Å": 2.63, "mean_Å": 2.99}}, "charge_e": -0.1, "volume_Å³": 21.5, "moment_μB": 0.0}, "at_the_start": {"neighbours": {"C": {"count": 1, "shortest_Å": 2.27, "mean_Å": 2.27}, "Ta": {"count": 5, "shortest_Å": 2.81, "mean_Å": 3.12}}, "charge_e": 0.19, "volume_Å³": 24.1, "moment_μB": 0.0, "atoms_near": "C 1.15 1.73 0.91; C 0.10 1.08 -2.45; Ta 1.07 -0.06 2.60; Ta -2.30 0.71 1.69; Ta -0.45 2.89 -0.34; C -0.17 -3.02 0.25; C 0.53 -1.87 -2.34; N -2.53 -1.29 1.30; N -2.67 -1.10 -1.36; C 0.59 2.37 -2.33; Ta -1.24 -2.77 -1.55; Ta 1.31 -2.77 1.66; C 2.81 -2.16 0.23"}, "at_the_top": {"neighbours": {"C": {"count": 1, "shortest_Å": 2.2, "mean_Å": 2.2}, "Ta": {"count": 5, "shortest_Å": 2.77}}, "charge_e": 0.58, "volume_Å³": 23.5, "moment_μB": 0.0, "atoms_near": "C 0.07 1.93 1.04; Ta 0.07 0.02 2.77; C 1.84 -2.07 0.24; C -0.92 1.22 -2.47; C -0.49 -1.76 -2.29; Ta 0.28 -2.62 1.69; C -1.18 -2.89 0.28; C 2.10 0.09 -2.33; Ta -1.52 3.00 -0.24; C -0.45 2.50 -2.22; Ta 2.75 -0.89 1.87; Ta 0.68 -3.15 -1.24; Ta 2.03 2.20 1.99"}, "moving_most_across_the_top": "the guest", "at_the_end": {"neighbours": {"C": {"count": 1, "shortest_Å": 2.26, "mean_Å": 2.26}, "Ta": {"count": 5, "shortest_Å": 2.88, "mean_Å": 3.08}}, "charge_e": 0.28, "volume_Å³": 23.4, "moment_μB": 0.0}, "jump_Å": 1.66, "neighbours_left_behind": 3, "other_atoms_that_moved_over_1_Å": ["C 1.5"], "band": [[0.0, 0.0], [0.3, 0.13], [1.0, 0.63], [1.6, 0.38], [1.6, 0.18], [1.6, -0.33], [1.7, -0.46]], "moved_with_spin": false, "rise_in_the_cell's_pressure_from_start_to_top_GPa": -0.3, "estimated_change_at_a_relaxed_volume_eV": {"barrier": 0.01}}, "notes_on_the_results": {"doubts": ["At the start, a host atom lies over 1 Å from its place in the hop of the host's own atom."]}}, {"hop": 3, "cell": 2, "between_sites_of": "Ta", "no_barrier": "From both sites the guest relaxed to within 1 Å of one place, so it makes no hop between them.", "no_binding": "The guest's places with and without the vacancy are 2.1 Å apart, so the difference between two sites would count as binding.", "doubts": ["At the start, the guest lies over 1 Å from its place in the hop of the host's own atom."], "substitution_energy_eV": {"r²SCAN": 4.99, "PBEsol": 4.78, "RPBE": 4.68}, "barrier_of_the_host's_own_atom_eV": {"r²SCAN": 0.99, "PBEsol": 0.83, "RPBE": 0.94}, "vacancy's_formation_energy_with_no_guest_eV": {"r²SCAN": 2.45, "PBEsol": 3.0, "RPBE": 2.22}, "in_r²SCAN": {"with_no_vacancy": {"distance_from_the_site_Å": 0.2, "neighbours": {"C": {"count": 3, "shortest_Å": 2.11, "mean_Å": 2.35}, "N": {"count": 1, "shortest_Å": 2.34, "mean_Å": 2.34}, "Ta": {"count": 10, "shortest_Å": 2.83, "mean_Å": 3.11}}, "charge_e": 0.59, "volume_Å³": 17.9, "moment_μB": 0.0}, "at_the_start": {"neighbours": {"C": {"count": 2, "shortest_Å": 2.18, "mean_Å": 2.19}, "N": {"count": 1, "shortest_Å": 2.52, "mean_Å": 2.52}, "Ta": {"count": 6, "shortest_Å": 2.77, "mean_Å": 3.13}}, "charge_e": 0.73, "volume_Å³": 18.4, "moment_μB": 0.0, "atoms_near": "C -1.02 1.82 -0.62; C -1.13 -1.23 1.44; N 1.53 -1.35 1.47; Ta -1.72 0.31 -2.15; Ta 2.79 -0.26 0.00; Ta 1.10 0.63 -2.63; C -1.04 -2.25 -1.59; C 2.16 1.33 1.59; C 2.06 -1.23 -1.83; N -0.82 2.08 2.35; C -2.54 -0.98 1.84; N -3.24 -0.33 -0.69; Ta -2.43 -2.34 -0.04; Ta -1.35 0.26 3.10; Ta 2.15 2.78 0.14"}}}, {"hop": 4, "cell": 3, "between_sites_of": "Ta", "no_barrier": "From both sites the guest relaxed to within 1 Å of one place, so it makes no hop between them.", "no_binding": "The guest's places with and without the vacancy are 2.3 Å apart, so the difference between two sites would count as binding.", "doubts": ["At the start, the guest lies over 1 Å from its place in the hop of the host's own atom."], "substitution_energy_eV": {"r²SCAN": 4.87, "PBEsol": 4.7, "RPBE": 4.5}, "barrier_of_the_host's_own_atom_eV": {"r²SCAN": 1.76, "PBEsol": 1.78, "RPBE": 1.61}, "vacancy's_formation_energy_with_no_guest_eV": {"PBEsol": 3.62, "RPBE": 2.88}, "in_r²SCAN": {"with_no_vacancy": {"distance_from_the_site_Å": 0.5, "neighbours": {"N": {"count": 3, "shortest_Å": 2.21, "mean_Å": 2.29}, "Ta": {"count": 6, "shortest_Å": 2.81, "mean_Å": 2.9}}, "charge_e": 0.41, "volume_Å³": 19.4, "moment_μB": 0.0}, "at_the_start": {"neighbours": {"C": {"count": 1, "shortest_Å": 2.22, "mean_Å": 2.22}, "N": {"count": 2, "shortest_Å": 2.11, "mean_Å": 2.28}, "Ta": {"count": 6, "shortest_Å": 2.68, "mean_Å": 3.15}}, "charge_e": 0.67, "volume_Å³": 20.6, "moment_μB": 0.0, "atoms_near": "N 1.82 -1.03 -0.32; C -2.05 -0.03 0.85; N -0.85 -2.10 -0.92; Ta -0.28 2.30 -1.35; Ta -1.36 1.83 1.90; Ta 2.92 -0.29 1.28; Ta 1.47 2.41 1.52; C 1.61 -1.73 2.21; N -0.28 1.19 -3.06; Ta -3.04 1.45 -0.31; Ta -2.77 -1.61 -1.27; C -0.24 3.42 0.60; Ta 1.91 -2.99 0.45; N -1.58 -2.52 1.99"}}}], "run_times": ["r²SCAN relaxations and elastic bands in our DFT code, for a hop into a vacancy, 4 runs (111 atoms): 32 to 45 s each on one H200.", "searches for lower electronic states, and single points in r²SCAN, PBEsol and RPBE, in our DFT code, 6 runs (111 to 112 atoms): 37 to 116 s each on one H200.", "a search for paths on the learned potential PET-MAD-S 1.6, 4 runs (111 atoms): 76 to 592 s each on 4 vCPUs (AMD EPYC).", "r²SCAN relaxations and elastic bands in our DFT code, for a hop into a vacancy, 4 runs (111 atoms): 20 to 70 s each on one H100.", "searches for lower electronic states, and single points in r²SCAN, PBEsol and RPBE, in our DFT code, 9 runs (111 to 112 atoms): 36 to 107 s each on one H100.", "r²SCAN relaxations in our DFT code, of a guest on the host's site, 4 runs (112 atoms): 282 to 578 s each on 8 vCPUs (AMD EPYC 9755, Intel Xeon).", "r²SCAN relaxation of an element's crystal in our DFT code, 2 runs (1 to 2 atoms): 11 to 18 s each on 8 vCPUs (AMD EPYC).", "PBEsol relaxation of an element's crystal in our DFT code, 2 runs (1 to 2 atoms): 8 to 12 s each on 8 vCPUs (AMD EPYC).", "RPBE relaxation of an element's crystal in our DFT code, 2 runs (1 to 2 atoms): 9 to 16 s each on 8 vCPUs (AMD EPYC)."]}